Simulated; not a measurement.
{"formula": "Hf3Pt2AuZn3", "space_group": "P-62m", "property": "Mössbauer parameters", "of": {"nucleus": "197Au"}, "method": {"name": "r²SCAN", "program": "dft", "known_error": "Those of linear gold(I) were 11 to 38% too small, and those of square-planar gold(III) up to 1.9 mm/s off, most of all where the measured one is near zero."}, "notes": ["Spin–orbit coupling is left out, which can move the gradients at and beside Hf, Pt and Au. In our tests it moved some heavy elements' by next to nothing, and Bi's in Bi₂Se₃ by over half.", "The line was fitted to shifts from −1.47 to +2.45 mm/s, so one outside that range may be further off."], "structure": {"cell": {"a": 7.234, "c": 3.425}, "sites": [["Hf", "3f", 0.4014, 0, 0], ["Pt", "2d", "1/3", "2/3", 0.5], ["Au", "1a", 0, 0, 0], ["Zn", "3g", 0.7272, 0, 0.5]], "relaxed_in": "r²SCAN", "starting_structure": "a calculated one from the Open Quantum Materials Database"}, "values": {"sites": {"Au": {"isomer_shift_mm_per_s": null, "quadrupole_splitting_mm_per_s": 2.25, "Vzz_1e21_V_per_m2": 21.2, "asymmetry": 0, "Vzz_axis": "along c"}}}, "ground_state": {"method": "r²SCAN", "program": "dft", "energy_above_hull_meV_per_atom": 0, "magnetic_order": "none"}, "notes_on_the_results": {"notes": ["The parameters are for atoms at rest. Velocities are for the γ ray of 77.3 keV. The splitting has the sign of eQVzz, for the ground level's tabulated quadrupole moment Q of +547 mb (Stone, IAEA, INDC(NDS)-0833, 2021).", "At Au the isomer shift comes out as +5.02 mm/s.", "By Löwdin's projections in the DFT code, Au's d orbitals hold 9.63 electrons, and dxy + dx²−y² − (dxz + dyz)/2 − dz² is −0.07, with z along the axis of Vzz. These counts move charge from anions to cations, so they compare only between sites with like neighbours, and to about 0.03 electron. A positive imbalance makes Vzz more positive, but uneven p orbitals, which aren't counted, often outweigh it.", "The isomer shift is against a source in Pt, from the density at the nucleus by a straight line that is fitted to the measured shifts of 12 sites. It misses those by nearly a fifth of their range, so the shift isn't given as a value."]}, "run_times": {"this_property": ["r²SCAN single point with electric field gradients (9 atoms, 3,456 k-points): 3.8 min on 4 vCPUs (Intel Xeon).", "r²SCAN single point with electric field gradients on a coarser k-mesh as a check (9 atoms, 1,539 k-points): 2.8 min on 4 vCPUs (Intel Xeon).", "r²SCAN single point (9 atoms, 735 k-points): 49 s on 4 vCPUs (AMD EPYC).", "Together these used 30 vCPU-minutes."]}}